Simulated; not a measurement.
{"reaction": "La(EtCp)3 → La(EtCp)2 + EtCp", "what": "Loss of EtCp from tris(ethylcyclopentadienyl)lanthanum as a radical, in the gas", "ligands": {"EtCp": "ethylcyclopentadienyl"}, "about": "Each species is calculated as one uncharged molecule in vacuum, in its lowest form found, whatever its form in a real solid, liquid or vapour. Molecules are chosen to fill series, and some have never been made.", "series": ["Loss of EtCp from M(EtCp)3 as a radical, in the gas", "Loss of X from LaX3 as a radical, in the gas"], "method": {"program": "The DFT code, in Gaussian basis sets, with all electrons and scalar relativity (X2C).", "structures": "Shapes, conformers and spins were searched with the learned potential OrbMol-v2. The lowest few of each spin were then relaxed in PBE0-D3(BJ), which also gave the harmonic vibrations. That used x2c-TZVPPall on C and H, and the energies' basis on other atoms.", "energies": "Single points on those structures, each with a search for lower electronic states, in x2c-TZVPPall (quadruple zeta from K on) with added diffuse functions, and with no counterpoise correction. Open shells are unrestricted, and so is a singlet where that lowers it. Each species has the spin that is lowest in ωB97M-V, which is the main method. ωB97M(2) is a double hybrid. Its second-order term can fail badly for a partly filled d shell, above all in the first row.", "thermal_terms": "An ideal gas at 1 bar, of rigid rotors with PBE0-D3(BJ)'s unscaled harmonic vibrations. The entropy of modes under about 100 cm⁻¹ is damped by Grimme's formula. Only one conformer counts, so entropies and free energies of floppy molecules are rough. All the methods share these terms, and the spin–orbit shift.", "charges_and_bond_orders": "Intrinsic charges and spin populations come from the DFT code's own form of intrinsic atomic orbitals, and bond orders are Wiberg–Mayer indices in similar orbitals.", "spin_orbit_coupling": "Its shift is that of self-consistent two-component PBE0, in a triple-zeta basis with spin–orbit core potentials on heavy atoms. A light degenerate radical has its first-order lowering instead, and a free F, Cl or Br atom has its hydride's shift plus that lowering (an atom's from the DFT code's built-in PBE atom)."}, "check_against_measurements": "This reaction counts as unchecked, as the check had too few cases like it. On 30 measured transition metals' bond enthalpies (nearly all to F, Cl or methyl, and none of them to Zr or Hf), ωB97M-V is off by a mean of 18 kJ/mol (4.8%), and passes the marks that were set beforehand.", "check_of_the_search": "Of 139 random reactions that were searched again, with 2.5 times the effort and other random starts, 0 of 263 species and 2 of 32 saddles came out over 4 kJ/mol lower. The largest fall in a barrier was 41 kJ/mol (13%). The reaction enthalpies moved by a mean of 0.1 kJ/mol (0.04%). That leaves out 1 whose repeat hadn't ended.", "products_less_reactants": {"enthalpy_at_298_K_kJ_per_mol": {"ωB97M-V": 435.4, "PBE0-D3(BJ)": 403.0, "r²SCAN-D4": 393.9, "ωB97M(2)": 430.8}, "agreement": "The 4 values agree on its sign. They span 42 kJ/mol, or 10% of ωB97M-V's.", "its_parts_kJ_per_mol": {"ωB97M-V electronic energy": 447.1, "spin–orbit shift": -0.3, "PBE0-D3(BJ) zero-point energy": -11.4, "heating to 298 K": 0.0}, "PBE0-D3(BJ)_entropy_at_298_K_J_per_mol_K": 213, "ωB97M-V_Gibbs_energy_at_1_bar_kJ_per_mol": {"298 K": 372, "500 K": 326, "700 K": 280}, "D3(BJ)_dispersion's_part_of_PBE0's_value_kJ_per_mol": 36.6}, "the_broken_bond_in_PBE0-D3(BJ)": {"ligand": "EtCp", "binds": "by 5 of its 5 possible donor atoms", "distances_Å": {"La–C": [2.813, 2.819, 2.825, 2.826, 2.836]}, "sum_of_those_bonds'_orders": 1.04, "ligand's_intrinsic_charge_e": -0.38, "ligand's_Bader_charge_e": -0.62, "electronic_energy_to_part_the_unrelaxed_fragments_kJ_per_mol": 464, "their_relaxation_afterwards_kJ_per_mol": {"the rest": -30, "the ligand": -20}}, "ceilings_on_the_rate": {"method": "A rough ceiling, as no path was searched: the equilibrium constant, times the rate at which the two products would rejoin if every collision of hard spheres 5 Å across did so, and at most kT/h. A barrier to rejoining, a change of spin or the need to line up makes the real rate lower, perhaps by powers of ten. It's the forward rate alone, in the high-pressure limit, so a small molecule at a reactor's pressure can be far slower, and a surface far faster. The rates aren't checked against measurements, and an error of 10 kJ/mol changes one 8-fold at 300 °C. The methods share their entropies, whose error can be tenfold too, and isn't in the spread.", "200 °C": {"log10_of_the_rate_per_s": {"ωB97M-V": -27.0, "PBE0-D3(BJ)": -23.4, "r²SCAN-D4": -22.4, "ωB97M(2)": -26.5}, "spread_across_methods_in_powers_of_ten": 4.6, "in_ωB97M-V": {"set_by": "the products' parting", "ΔH_kJ_per_mol": 434, "log10_of_the_prefactor_of_exp(−ΔH/RT)_per_s": 20.9}}, "300 °C": {"log10_of_the_rate_per_s": {"ωB97M-V": -18.6, "PBE0-D3(BJ)": -15.6, "r²SCAN-D4": -14.8, "ωB97M(2)": -18.2}, "spread_across_methods_in_powers_of_ten": 3.8, "in_ωB97M-V": {"set_by": "the products' parting", "ΔH_kJ_per_mol": 433, "log10_of_the_prefactor_of_exp(−ΔH/RT)_per_s": 20.9}}, "400 °C": {"log10_of_the_rate_per_s": {"ωB97M-V": -12.6, "PBE0-D3(BJ)": -10.1, "r²SCAN-D4": -9.4, "ωB97M(2)": -12.3}, "spread_across_methods_in_powers_of_ten": 3.2, "in_ωB97M-V": {"set_by": "the products' parting", "ΔH_kJ_per_mol": 432, "log10_of_the_prefactor_of_exp(−ΔH/RT)_per_s": 20.9}}}, "species": [{"species": "La(EtCp)3", "name": "tris(ethylcyclopentadienyl)lanthanum", "formula": "C21H27La", "spin": "singlet", "starts_relaxed": {"by the learned potential": 64, "by DFT, until clearly higher": 2}, "in_PBE0-D3(BJ)": {"bonds_to_the_centre": [{"ligand": "EtCp", "count": 1, "binds": "by 5 of its 5 possible donor atoms", "distances_Å": {"La–C": [2.8, 2.806, 2.818, 2.819, 2.832]}, "sum_of_those_bonds'_orders": 1.05, "ligand's_intrinsic_charge_e": -0.37}, {"ligand": "EtCp", "count": 1, "binds": "by 5 of its 5 possible donor atoms", "distances_Å": {"La–C": [2.813, 2.819, 2.825, 2.826, 2.836]}, "sum_of_those_bonds'_orders": 1.04, "ligand's_intrinsic_charge_e": -0.38}, {"ligand": "EtCp", "count": 1, "binds": "by 5 of its 5 possible donor atoms", "distances_Å": {"La–C": [2.811, 2.811, 2.814, 2.825, 2.826]}, "sum_of_those_bonds'_orders": 1.03, "ligand's_intrinsic_charge_e": -0.36}], "angles_degrees": {"EtCp–La–EtCp": [119, 120, 121]}, "centre's_charge_e": {"intrinsic": 1.1, "Bader": 1.86}, "dipole_moment_D": 0.47, "highest_filled_level_eV": -5.75, "orbital_gap_eV": 4.86, "zero_point_energy_kJ_per_mol": 1101.3, "entropy_at_298_K_J_per_mol_K": 668, "strongest_harmonic_infrared_bands_[cm⁻¹,km/mol]": [[779, 299], [785, 123], [847, 92], [3043, 106], [3125, 82]], "atoms_Å": "La 0.000 0.000 0.000; C -1.079 -0.577 2.518; C -2.095 -0.971 1.616; C -2.537 -2.374 1.332; C -1.423 -3.268 0.799; C -2.624 0.202 1.046; C -1.935 1.310 1.575; C -0.982 0.826 2.495; H -0.487 -1.241 3.132; H -3.359 -2.346 0.612; H -2.947 -2.822 2.243; H -1.044 -2.903 -0.162; H -0.586 -3.315 1.498; H -1.772 -4.289 0.629; H -3.423 0.235 0.320; H -2.133 2.349 1.349; H -0.307 1.427 3.088; C 2.796 0.089 -0.402; C 2.511 -1.285 -0.288; C 2.720 -2.331 -1.337; C 4.124 -2.925 -1.286; C 2.121 -1.518 1.052; C 2.189 -0.303 1.760; C 2.593 0.696 0.859; H 3.138 0.587 -1.298; H 1.986 -3.134 -1.213; H 2.545 -1.904 -2.328; H 4.260 -3.687 -2.058; H 4.877 -2.149 -1.437; H 4.316 -3.385 -0.315; H 1.863 -2.483 1.469; H 1.957 -0.161 2.804; H 2.752 1.739 1.097; C -1.692 0.717 -2.126; C -0.423 1.190 -2.527; C 0.006 2.624 -2.576; C 0.385 3.166 -1.201; C 0.377 0.063 -2.800; C -0.388 -1.097 -2.562; C -1.673 -0.689 -2.151; H -2.536 1.337 -1.859; H -0.799 3.235 -2.993; H 0.857 2.727 -3.253; H 1.246 2.626 -0.789; H 0.668 4.220 -1.234; H -0.452 3.083 -0.500; H 1.401 0.091 -3.140; H -0.059 -2.115 -2.710; H -2.503 -1.340 -1.918"}}, {"species": "La(EtCp)2", "name": "bis(ethylcyclopentadienyl)lanthanum", "formula": "C14H18La", "spin": "doublet", "⟨S²⟩_in_ωB97M-V": 0.751, "starts_relaxed": {"by the learned potential": 48, "by DFT, until clearly higher": 3}, "in_PBE0-D3(BJ)": {"bonds_to_the_centre": [{"ligand": "EtCp", "count": 2, "binds": "by 5 of its 5 possible donor atoms", "distances_Å": {"La–C": [2.757, 2.764, 2.765, 2.77, 2.778]}, "sum_of_those_bonds'_orders": 1.23, "ligand's_intrinsic_charge_e": -0.36}], "angles_degrees": {"EtCp–La–EtCp": [131]}, "centre's_charge_e": {"intrinsic": 0.71, "Bader": 1.34}, "centre's_intrinsic_spin_population": 0.94, "dipole_moment_D": 2.02, "highest_filled_level_eV": -3.1, "orbital_gap_eV": 1.9, "zero_point_energy_kJ_per_mol": 733.0, "entropy_at_298_K_J_per_mol_K": 535, "strongest_harmonic_infrared_bands_[cm⁻¹,km/mol]": [[761, 129], [925, 50], [3045, 81], [3119, 70], [3127, 50]], "atoms_Å": "La 0.000 0.000 0.000; C -2.636 0.009 0.832; C -2.413 1.326 0.373; C -3.110 1.990 -0.772; C -4.440 2.608 -0.354; C -1.510 1.936 1.272; C -1.186 1.015 2.288; C -1.878 -0.182 2.011; H -3.303 -0.708 0.376; H -2.469 2.769 -1.194; H -3.281 1.264 -1.572; H -4.290 3.359 0.424; H -5.112 1.847 0.048; H -4.936 3.089 -1.200; H -1.151 2.954 1.204; H -0.536 1.201 3.129; H -1.858 -1.082 2.612; C 0.091 1.359 -2.399; C 0.966 2.093 -1.565; C 0.777 3.519 -1.142; C 1.563 3.923 0.094; C 2.086 1.272 -1.312; C 1.903 0.048 -1.996; C 0.672 0.107 -2.680; H -0.854 1.717 -2.782; H -0.288 3.710 -0.982; H 1.067 4.168 -1.976; H 1.357 4.959 0.365; H 2.638 3.834 -0.074; H 1.313 3.289 0.948; H 2.949 1.546 -0.723; H 2.605 -0.775 -2.018; H 0.249 -0.661 -3.311"}}, {"species": "EtCp", "name": "ethylcyclopentadienyl radical", "formula": "C7H9", "smiles": "CCC1=CC=C[CH]1", "spin": "doublet", "⟨S²⟩_in_ωB97M-V": 0.765}], "run_times": ["search over shapes, conformers and spins, with the learned potential OrbMol-v2, 3 runs (16 to 49 atoms): 31 to 1,392 s each on 4 vCPUs (AMD EPYC).", "PBE0-D3(BJ) relaxations and vibrations, in the DFT code (49 atoms): 1,086 s on 32 vCPUs (AMD EPYC).", "single points in four functionals, with PBE0's charges and bond orders, in the DFT code (49 atoms): 297 s on 32 vCPUs (AMD EPYC).", "PBE0-D3(BJ) relaxations and vibrations, in the DFT code (33 atoms): 2,362 s on 16 vCPUs (AMD EPYC).", "single points in four functionals, with PBE0's charges and bond orders, in the DFT code (33 atoms): 1,568 s on 16 vCPUs (AMD EPYC).", "PBE0-D3(BJ) relaxations and vibrations, in the DFT code (16 atoms): 40 s on 8 vCPUs (AMD EPYC).", "single points in four functionals, with PBE0's charges and bond orders, in the DFT code (16 atoms): 56 s on 8 vCPUs (AMD EPYC).", "PBE0 single points without and with spin–orbit coupling, in the DFT code, 2 runs (33 to 49 atoms): 78 to 342 s each on 16 vCPUs (AMD EPYC).", "PBE0 single points without and with spin–orbit coupling, in the DFT code (16 atoms): 65 s on 4 vCPUs (AMD EPYC).", "PBE0-D3(BJ) single points of the two unrelaxed fragments, in the DFT code (33 atoms): 123 s on 16 vCPUs (AMD EPYC)."]}